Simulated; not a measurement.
{"formula": "Mg3PdAu2", "space_group": "P4/mmm", "property": "optical response and colour of a metal", "method": {"name": "r²SCAN", "program": "dft", "known_error": "In our tests on 21 metals, its reflectance near 633 nm missed the measured one by 4 percentage points in the median, but by 19 to 28 in copper, TiN and AuAl₂, and in an earlier test by 38 in VN."}, "notes": ["The spectrum is that of independent particles, without local fields or spin–orbit coupling. The free electrons' damping isn't calculated, but taken as 0.1 eV. The transitions between bands are smeared by 0.1 eV, and their lifetimes, which would smooth peaks and dips, are left out.", "A reflectance is a flat surface's at normal incidence, and the colour is that of its mirror reflection in daylight. They and ε are means over polarisations. The film is free-standing and has that mean ε, and the sunlight is AM1.5G. The sphere is far smaller than the wavelength, and a value for a range is a mean over photon energy.", "r²SCAN puts the filled d bands of Au too high, so any transitions from them begin too low, in a true metal by some tenths of an eV.", "The lowest plasmon is taken as the first energy at which ε₁ rises through zero with an ε₂ under 2, or under 5 if that zero is sharp."], "values": {"unscreened_plasma_energy_of_free_electrons_eV": 7.89, "least_unscreened_plasma_energy_over_polarisations_eV": 7.41, "polarisation_of_plasmon_and_onset": "none, as they are those of the mean ε", "lowest_plasmon_eV": null, "interband_onset_eV": null, "reflectance_percent": {"450 nm": 79, "550 nm": 80, "633 nm": 81, "650 nm": 80}, "permittivity_at_633_nm": {"ε1": -22, "ε2": 14}, "interband_ε2": {"0.5 eV": 59, "0.75 eV": 41, "1 eV": 25, "1.25 eV": 22, "1.5 eV": 15, "2 eV": 12, "3 eV": 4.2, "5 eV": 2.6}, "plasmonic_quality_−ε1/ε2_at_633_nm": 1.5, "colour_CIELAB": {"L*": 92, "a*": 0, "b*": 1, "C*": 2}, "sunlight_absorbed_by_an_opaque_piece_percent": 17, "daylight_through_a_10_nm_film_percent": 28, "width_of_hyperbolic_range_eV": 0.0, "absorption_of_a_small_sphere_in_water_um2_per_um3": {"400 to 700 nm": 15, "700 to 1350 nm": 2.2}, "mean_interband_ε2_from_800_to_2500_nm": 30}, "structure": {"cell": {"a": 3.21, "c": 9.844}, "sites": [["Mg", "1a", 0, 0, 0], ["Mg", "2g", 0, 0, 0.3424], ["Pd", "1d", 0.5, 0.5, 0.5], ["Au", "2h", 0.5, 0.5, 0.1727]], "relaxed_in": "r²SCAN", "starting_structure": "a calculated one from the Open Quantum Materials Database"}, "ground_state": {"method": "r²SCAN", "program": "dft", "energy_above_hull_meV_per_atom": 2, "magnetic_order": "none"}, "notes_on_the_results": {"notes": ["The free electrons' plasma energy is 7.89 eV (8.1 across c and 7.4 along c). The mean ε₁ first rises through zero at 7.37 eV, but with an ε₂ of 2.2 that is too damped to count as a plasmon. With such a loss a zero counts only if its width is under a fifth of its energy, and this one's width is more than that energy. The mean ε has no plasmon up to 24 eV.", "Up to 8 eV, the mean ε₂ of the transitions between bands has a local peak of 3.6 at 5.7 eV. It is already over 1 at 0.3 eV, the lowest energy that is looked at, so no onset is given.", "At 633 nm, depending on the polarisation, it reflects 80% across c and 82% along c, a contrast of 3 points by the unrounded values.", "Between 0.5 and 5 eV, a small sphere of it in water absorbs with its most prominent peak at 4.16 eV, where its cross-section for each volume is 159 μm² per μm³ and ε is −3.0 + 2.7i. The sphere's plasmon needs ε₁ near −3.5 and a small ε₂.", "From 5.24 eV to 5.52 eV, ε₁ is negative for one polarisation and positive for another, and that is the widest of several such stretches. But to count as hyperbolic it has to be larger in size than ε₂ in both, and no such range is 0.05 eV wide. Within that stretch it comes nearest at 5.34 eV, where ε is −0.13 + 3.1i across c and 0.13 + 3.3i along c."]}, "run_times": {"this_property": ["r²SCAN single point with independent-particle optics (6 atoms, 588 k-points, 147-point k-mesh for the optics, 81 bands, k·p interpolation between the k-points): 41 s on 4 vCPUs (AMD EPYC)."]}}